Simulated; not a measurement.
{"formula": "BiPO4", "space_group": "P2_1/c", "property": "doping limits", "method": {"name": "r²SCAN supercells of the charged native defects, at one k-point, corrected for their size, and set against HSE06's band edges", "program": "VASP 6.6.1, with our DFT code for the band edges and the permittivity, and pydefect 0.10.1 for the correction", "known_error": "Where two crystals' limits differed by 0.75 eV or more, the one with the lower value had reached the higher measured carrier density in 26 of 26 p-type pairs, mostly against three oxides, and 36 of 47 n-type ones, and in wide gaps the limits can be too hopeful by 0.7 eV or more."}, "notes": ["The limits are from vacancies of Bi, P and O; the vacancy of a whole PO₄ ion; interstitial Bi, P and O; the antisites O on Bi, O on P, Bi on O, P on O and P on Bi. Of the sites of O, only three were calculated. Net charges are in brackets, with any spin. With its electrons paired, each is taken at its usual charges, or, if it has none, at growing charges of both signs, up to one that is too great for it, and beyond 4 only as far as its ions' full charges lead. Unpaired electrons are tried where one of those states has a level for them. A listed state needn't be the defect's stable one anywhere in the gap, and at a high charge may include carriers that the host traps beside it. No molecular ion was calculated as an interstitial. The supercell has 72 atoms, and its images lie 9.5 Å apart. There, at one mean-value k-point, away from Γ, VASP relaxed 138 defect structures with PBEsol, and then, with r²SCAN, each defect's best at each charge that it held. A relaxation stops, often at its first step in the second functional, once it is predicted to gain under 4 meV more in the first or 8 meV in the second, and that gain is counted. One that runs out of steps may have up to 50 meV left. The size correction (after Kumagai and Oba) uses a static permittivity of 21 to 72 by axis.", "A limit is the Fermi level at which the first of these native defects costs nothing, and says nothing of whether a dopant dissolves or is shallow.", "The remaining notes are on the crystal's structure and ground state.", "With spin–orbit coupling a gap in r²SCAN is usually too narrow, so it needn't be nearer the real one than the gap without."], "structure": {"cell": {"a": 6.486, "b": 6.966, "c": 8.172, "beta": 126.43}, "sites": [["Bi", "4e", 0.1979, 0.1429, 0.2858], ["P", "4e", 0.315, 0.6623, 0.2018], ["O", "4e", 0.1418, 0.6577, 0.6233], ["O", "4e", 0.1814, 0.5067, 0.2393], ["O", "4e", 0.3542, 0.6014, 0.0376], ["O", "4e", 0.4072, 0.2042, 0.1155]], "relaxed_in": "r²SCAN", "starting_structure": "a calculated one from the Materials Project"}, "values": {"host_band_gap_eV": 5.33, "p_type_limit_above_valence_band_eV": 1.56, "n_type_limit_below_conduction_band_eV": null, "growth_for_these_limits": "the best for each doping"}, "ground_state": {"method": "r²SCAN", "program": "our DFT code", "energy_above_hull_meV_per_atom": 0, "magnetic_order": "none"}, "notes_on_the_results": {"notes": ["Aligned by the mean electrostatic potential, HSE06's valence-band top lies 0.70 eV below r²SCAN's, and its conduction-band bottom 0.23 eV above r²SCAN's, whose gap is 4.40 eV with the supercell's settings. These values leave out spin–orbit coupling, which narrows the ground state's gap by 0.70 eV. HSE06 can make a gap this wide too narrow, and both limits too hopeful. In our tests the limits were up to 0.7 eV too hopeful in main-group oxides and nitrides, and the gaps fell shortest in salts, while those of titanates and a tantalate were about right. The chemical potentials are bounded by the crystal's competing phases, calculated in our DFT code with r²SCAN at 0 K, and by O₂ at 1000 K and 1 bar, with free energies from CODATA and the NIST-JANAF tables. Any lower form of its own formula is ignored.", "p-type limit: 1.56 eV, counted from the valence-band top into the gap. With the Fermi level there, the PO₄ vacancy (3+) costs nothing. This is in the growth that favours p-type doping most, with chemical potentials, counted from the elements at 0 K, of −2.95 eV for Bi, −5.18 eV for P and −1.10 eV for O, in equilibrium with O₂ gas at 1000 K and 1 bar and solid Bi₂P₄O₁₃ from the Materials Project.", "In that growth, with the Fermi level at the valence-band top, the formation energies, in the order in which the donors would pin it, are −4.67 eV for the PO₄ vacancy (3+), −2.93 eV for the O vacancy (2+), −5.95 eV for Bi on O (5+), −5.86 eV for interstitial P (5+), −4.60 eV for the PO₄ vacancy (4+, spin 1/2), −2.23 eV for interstitial Bi (3+), −3.70 eV for P on O (5+), −4.30 eV for P on O (6+, spin 1/2), −2.61 eV for Bi on O (4+, spin 1/2), −2.21 eV for interstitial P (4+, spin 1/2), −0.97 eV for the PO₄ vacancy (2+, spin 1/2), −2.89 eV for P on O (7+), −0.13 eV for P on O (4+, spin 1/2), 0.60 eV for Bi on O (3+), 0.48 eV for P on Bi (2+), 1.63 eV for P on O (3+), 1.66 eV for interstitial Bi (2+, spin 1/2), 4.42 eV for O on P (3+, spin 1), 1.51 eV for the O vacancy (+, spin 1/2), 3.92 eV for Bi on O (2+, spin 1/2), 4.41 eV for O on P (2+, spin 1/2), 4.98 eV for P on O (2+, spin 1/2), 2.82 eV for P on Bi (+, spin 1/2), 6.96 eV for Bi on O (+), 7.04 eV for P on O (+), 8.29 eV for O on Bi (+) and 9.10 eV for O on P (+). Where a defect costs more at a greater charge, by these energies it never takes that charge with the Fermi level in the gap. For a lower form of P on O (7+) there is only a rough estimate from PBEsol, by which it would pin the Fermi level later. Around the PO₄ vacancy (3+), its 6 nearest Bi (at first 3.07 to 3.72 Å away) move by 0.1 to 0.4 Å outwards, counted from where the ion's middle was.", "n-type limit: not settled, since the whole cell rearranged around one form of O on Bi (5−), which might pin first. The structures that did settle put it at 1.47 eV or more, counted from the conduction-band bottom into the gap. With the Fermi level at that value, the Bi vacancy (3−) costs nothing. This is with chemical potentials, counted from the elements at 0 K, of 0.00 eV for Bi, −0.25 eV for P and −3.07 eV for O, in equilibrium with elemental Bi and solid Bi₂P₄O₁₃ from the Materials Project.", "In that growth, with the Fermi level at the conduction-band bottom, the formation energies, in the order in which the acceptors would pin it, are −4.40 eV for the Bi vacancy (3−), −4.80 eV for O on Bi (5−), −4.41 eV for the P vacancy (5−), −1.73 eV for O on Bi (4−, spin 1/2), −0.70 eV for the P vacancy (4−, spin 1/2), −0.32 eV for P on O (3−), −0.17 eV for interstitial O (2−), 0.48 eV for O on P (5−), 0.52 eV for P on O (2−, spin 1/2), 0.69 eV for the Bi vacancy (2−, spin 1/2), 1.19 eV for O on Bi (3−), 2.33 eV for Bi on O (4−, spin 1/2), 2.66 eV for O on P (4−, spin 1/2), 0.87 eV for P on O (−), 2.60 eV for Bi on O (3−), 3.16 eV for Bi on O (2−, spin 1/2), 4.09 eV for O on Bi (2−, spin 1/2), 6.40 eV for O on P (3−), 2.86 eV for interstitial O (−, spin 1/2), 3.53 eV for Bi on O (−), 8.40 eV for O on P (2−, spin 1/2), 7.79 eV for O on Bi (−) and 12.33 eV for O on P (−). For a lower form of O on P (5−), O on P (7−) and a lower form of Bi on O (3−) there is only a rough estimate from PBEsol, by which each would pin the Fermi level later. Around the Bi vacancy (3−), its 8 nearest O (at first 2.37 to 2.70 Å away) move about 0.15 Å outwards.", "Interstitial Bi (5+), interstitial Bi (4+), O on Bi (3+), O on Bi (2+) and O on P (4+) are left out, since each doesn't hold that charge here, and takes electrons from the valence band or from distant atoms. Whether a defect holds a charge was tested only in PBEsol or r²SCAN, so a state that is left out might be held with the Fermi level between r²SCAN's band edge and HSE06's. A hole or an electron in a wide orbital that is made of a band's own states is taken to move with that band's edge from r²SCAN to HSE06. The formation energies above include that change, which is 0.70 eV for the PO₄ vacancy (4+, spin 1/2), 1.40 eV for O on Bi (+), 0.70 eV for O on P (3+, spin 1), 1.40 eV for P on O (7+) and 0.70 eV for the Bi vacancy (2−, spin 1/2).", "The remaining notes are on the crystal's structure and ground state.", "Without spin–orbit coupling, a wide gap in r²SCAN of an oxide of Bi is typically within about 10% of the measured edge of absorption."]}, "run_times": {"this_property": ["Our DFT code, r²SCAN single point (24 atoms, 36 k-points): 11 s on 4 vCPUs (AMD EPYC).", "Our DFT code, HSE06 single point with band energies (24 atoms, 3×3×3 k-mesh, bands at 4 k-points): 81 s on 16 vCPUs (Intel Xeon).", "Our DFT code, r²SCAN single point with band energies (24 atoms, 72 k-points, bands at 4 k-points): 9 s on 16 vCPUs (Intel Xeon).", "Our DFT code, r²SCAN DFPT Γ-point phonons, permittivity and Born charges with their ground state (24 atoms, 36 k-points, further k-points of its own for the field's response): 58 s on 16 vCPUs (AMD EPYC).", "pydefect, finite-size charge corrections, 191 runs: 2 to 8 s each on 4 vCPUs, summing to 9.6 min.", "Our DFT code, r²SCAN DFPT permittivity and Born charges with their ground state (24 atoms, 36 k-points, further k-points of its own for the field's response): 30 s on 4 vCPUs (AMD EPYC).", "Our DFT code, RPA@r²SCAN dielectric matrix at one q-point with its ground state (24 atoms, 2 k-points, 1,239 empty bands, 150 eV screening cutoff): 39 s on 16 vCPUs (Intel Xeon).", "Our DFT code, DD-RSH-CAM single point (24 atoms, 3×3×3 k-mesh): 77 s on 16 vCPUs (Intel Xeon).", "Our DFT code, DD-RSH-CAM's screened stand-in single point with band energies (24 atoms, 3×3×3 k-mesh, bands at 4 k-points): 2.0 min on 16 vCPUs (Intel Xeon).", "Its runs, timed or not, include those on the perfect crystal, and any on an element, but not those behind its hull of competing phases."]}}